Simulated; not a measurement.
{"formula": "NaInF4", "space_group": "P3_1", "property": "orbital make-up of the electronic states", "method": {"name": "r²SCAN, with Löwdin's projections of the states", "program": "our DFT code", "known_error": "In our tests on 61 crystals, our DFT code and VASP agreed within 0.05 eV on a centre and 1 point on a share nine times in ten, but another choice of orbitals often changes a share by 10 to 60% of itself, and typically moves a centre by 0.1 eV, or by 0.3 for an early metal's d and 0.7 for a metal's p."}, "notes": ["Our DFT code projects the states on free atoms' orbitals, made orthogonal by Löwdin's method, and our own script averages over energy, so counts and shares are approximate.", "A shell's centre is the mean energy of the middle 80% of its filled states, over all its element's atoms, and its marks are the means around their 10% and 90% points. Its count includes its share of the bonds, so a formally empty shell has one too.", "What a shell has below the lowest energy that is counted, as in the 2s bands of N, O and F, is left out, so its count can be short.", "Energies are from the valence-band top, and states are counted down to −12 eV, or −17 for In 5s. A shell may have gaps between its marks, so its centre is a mean and needn't be a level. Weight in a distant band can pull a mark far out, and the centre too.", "The shares of the highest filled and the lowest empty state are means over any states that are degenerate with them. Those within 0.3 eV can differ, since a flatter band nearby can outweigh that state.", "These states are calculated without spin–orbit coupling, which would split In 5p.", "The remaining notes are on the crystal's structure and ground state.", "The gap of a halide in r²SCAN is typically 25 to 35% too narrow, by our tests."], "caution": "Some of these results are doubtful; see the notes after them.", "structure": {"cell": {"a": 7.603, "c": 9.371}, "sites": [["Na", "3a", 0.0058, 0.1721, 0], ["Na", "3a", 0.1644, 0.5001, 0.6971], ["In", "3a", 0.0329, 0.6914, 0.0235], ["In", "3a", 0.5017, 0.1518, 0.0297], ["F", "3a", 0.0087, 0.2315, 0.2464], ["F", "3a", 0.1511, 0.4717, 0.451], ["F", "3a", 0.1688, 0.5305, 0.9433], ["F", "3a", 0.1783, 0.0392, 0.4139], ["F", "3a", 0.3353, 0.2553, 0.1465], ["F", "3a", 0.3657, 0.3598, 0.5958], ["F", "3a", 0.5211, 0.3941, 0.9068], ["F", "3a", 0.5774, 0.1923, 0.7183]], "relaxed_in": "r²SCAN", "starting_structure": "a calculated one from the Materials Cloud three-dimensional crystals database, as copied in the data set Massive Atomic Diversity"}, "values": {"filled_shells": {"In 5s": {"electrons_per_atom": 0.4, "centre_eV": -4.14, "lower_mark_eV": -4.7, "upper_mark_eV": -2.7}, "In 5p": {"electrons_per_atom": 0.5, "centre_eV": -2.48, "lower_mark_eV": -3.4, "upper_mark_eV": -1.3}, "F 2p": {"electrons_per_atom": 5.7, "centre_eV": -1.28, "lower_mark_eV": -3.3, "upper_mark_eV": -0.3}}, "shares_within_0.3_eV_of_the_valence_band_top_percent": {"F 2p": 98, "the rest": 2}, "shares_within_0.3_eV_of_the_conduction_band_bottom_percent": {"In 5s": 46, "F 2p": 10, "In 5p": 1, "the rest": 43}, "shares_of_the_highest_filled_state_percent": {"F 2p": 99, "the rest": 1}, "shares_of_the_lowest_empty_state_percent": {"In 5s": 45, "F 2p": 8, "the rest": 46}}, "ground_state": {"method": "r²SCAN", "program": "our DFT code", "energy_above_hull_meV_per_atom": 0, "magnetic_order": "none"}, "notes_on_the_results": {"notes": ["The rest of the states lies in shells that aren't named, such as most elements' outer s, or in no orbital, as between the atoms. At the conduction-band bottom it is so large that the named shells are a poor description. Most metals' empty p shells aren't projected on, so their neighbours' counts and shares take in part of that weight."]}, "run_times": {"this_property": ["Our DFT code, r²SCAN single point with density of states (36 atoms, 48 k-points, 486-point k-mesh for the density of states): 1.8 min on 16 vCPUs (AMD EPYC)."]}}